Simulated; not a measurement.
{"formula": "Ca2Co2Rh2IrB4", "space_group": "Fmmm", "property": "Mössbauer parameters", "of": {"nucleus": "193Ir"}, "method": {"name": "r²SCAN", "program": "dft", "known_error": "These runs use's own PAW data, which differ from the ground state's."}, "notes": ["Spin–orbit coupling is left out, which can move the gradients at and beside Ir. In our tests it moved some heavy elements' by next to nothing, and Bi's in Bi₂Se₃ by over half.", "The remaining notes are on the crystal's structure and ground state.", "r²SCAN puts the magnetic metals Cr, Fe and Co too low in energy beside many of their compounds, so one that has been made can seem unstable, most of all where that element is among its competing phases."], "values": {"sites": {"Ir": {"isomer_shift_mm_per_s": 0.92, "quadrupole_splitting_mm_per_s": 3.54, "Vzz_1e21_V_per_m2": 23.0, "asymmetry": 0.04, "Vzz_axis": "along a"}}}, "structure": {"cell": {"a": 5.343, "b": 9.719, "c": 10.931}, "sites": [["Ca", "8i", 0, 0, 0.3561], ["Co", "8e", 0.25, 0.25, 0], ["Rh", "8f", 0.25, 0.25, 0.25], ["Ir", "4a", 0, 0, 0], ["B", "16m", 0, 0.1685, 0.1227]], "relaxed_in": "r²SCAN", "starting_structure": "a calculated one from the Open Quantum Materials Database"}, "ground_state": {"method": "r²SCAN", "program": "dft", "energy_above_hull_meV_per_atom": 41, "magnetic_order": "none"}, "notes_on_the_results": {"notes": ["The parameters are for atoms at rest. Velocities are for the γ ray of 73 keV. The splitting has the sign of eQVzz, for the ground level's tabulated quadrupole moment Q of +751 mb (Stone, IAEA, INDC(NDS)-0833, 2021).", "By Löwdin's projections in the DFT code, Ir's d orbitals hold 7.90 electrons, and dxy + dx²−y² − (dxz + dyz)/2 − dz² is −0.34, with z along the axis of Vzz. These counts move charge from anions to cations, so they compare only between sites with like neighbours, and to about 0.03 electron. A positive imbalance makes Vzz more positive, but uneven p orbitals, which aren't counted, often outweigh it.", "The isomer shift is against Ir metal, from the density at the nucleus by a straight line that is fitted to the measured shifts of 7 sites. So few sites make the known error itself unsure, and five of them are complex ions, which we calculated in salts of our own choice."]}, "run_times": {"this_property": ["r²SCAN single point with electric field gradients (11 atoms, 1,372 k-points): 76 s on 4 vCPUs (Intel Xeon).", "r²SCAN single point with electric field gradients on a coarser k-mesh as a check (11 atoms, 9×9×9 k-mesh): 39 s on 4 vCPUs (Intel Xeon).", "r²SCAN single point (11 atoms, 9×9×9 k-mesh): 6 s on 16 vCPUs (AMD EPYC).", "Together these used 9.3 vCPU-minutes."]}}